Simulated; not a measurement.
{"material": "ZnO with Ca on 25% of the cation sites, as a (0001) film at +2% biaxial strain", "series": ["ZnO with 12 X on cation sites, in a cell of 48 formula units, as a film at +2% strain: the element X changes", "ZnO with n Ca on cation sites, in a cell of 48 formula units, as a film at +2% strain: the number n changes", "ZnO with 12 Ca on cation sites, in a cell of 48 formula units, as a film: the strain changes"], "method": "Plane-wave PAW DFT in our DFT code, with static nuclei, in a neutral periodic cell of 48 formula units, Zn36Ca12O48. Structures were searched with the learned potential PET-MAD, which also proposed the steps, and relaxed on r²SCAN+rVV10's forces at the k-point (¼, ¼, ¼). Values in r²SCAN, PBEsol and LDA are each relaxed again in that functional, on its own lattice, and HSE06's are single points on the r²SCAN+rVV10 structures. Energies, gaps and charges are taken on four k-points that include Γ, after a search for lower electronic states, which also tries spin in the main method, and in the others if the gap is narrow. A gap is between the last filled and the first empty level there, a defect's included. The smooth cutoff is centred at 570 eV, or 510 eV in HSE06. The film is a bulk cell with no surfaces, whose plane is held at this strain from the same composition's stress-free wurtzite phase (positive is tensile). Its height is free. The cations are in one fixed quasi-random arrangement. Coordinations are Hoppe's effective ones, with their weighted bond lengths. The layered structure is the wurtzite's own cell, relaxed with each column's mean buckling held at zero, so it needn't be a minimum. Two cells' levels are lined up by the mean electrostatic potential at their O atoms. There is no vibrational, surface or interface energy.", "known_errors": ["The checks against measurements give mean differences, for r²SCAN+rVV10 unless another method is named. Our marks were set beforehand. A value's is in brackets, and changes between compositions or stresses have to be within 50% of their size, with 80% going the right way.", "The lattice constant a, against AlScN and GaScN films: 0.8% off on 13 values (mark 1%); the changes are 31% off; 9 of 9 go the right way. This met our marks.", "The ratio c/a, against AlScN, AlBN, GaScN and ZnMgO films: 0.9% off on 20 values (mark 1.5%); the changes are 33% off; 12 of 12 go the right way. This met our marks.", "The HSE06 gap, against AlScN, AlBN, AlYN and ZnMgO films: 12% off on 13 values (mark 10%); the changes are 39% off; 7 of 8 go the right way. This missed our marks.", "The dopant's share past which rock salt is lower than wurtzite, against where it first appears in films: 33% off on 4 values (mark 25%). This missed our marks. It's 49% against 35 to 40% in AlScN, 37% against 58% in ZnMgO, and 19% against 30% in AlCrN.", "Other dopants weren't checked, nor the effects of vacancies or strain.", "VASP's r²SCAN+rVV10 differs by 1% on 7 energies (of 339 meV per formula unit on average).", "In undoped crystals, on 33 energies (of 350 meV per formula unit on average), the differences from the RPA are 3% for r²SCAN+rVV10, 5% for r²SCAN, 9% for PBEsol, 6% for LDA and 4% for HSE06.", "A doped cell's stress-free phases are searched twice, the second time harder. So a lower form may remain.", "Another quasi-random arrangement of the dopants changed 36 energies between phases by 5% on average, and 27 meV per formula unit at most."], "energy_over_the_wurtzite_phase_meV_per_formula_unit": {"layered hexagonal (held flat)": {"r²SCAN+rVV10": 90.6, "r²SCAN": 98.3, "PBEsol": 99.5, "LDA": 101.0, "HSE06": 121.7, "methods_agree_on_the_sign": "yes"}}, "lowest_of_these": {"r²SCAN+rVV10": "wurtzite", "r²SCAN": "wurtzite", "PBEsol": "wurtzite", "LDA": "wurtzite", "HSE06": "wurtzite"}, "changes": {"from": "ZnO with Ca on 25% of the cation sites, as a (0001) film at 0% biaxial strain", "the layered hexagonal (held flat) phase's energy over the wurtzite phase's, in meV per formula unit": {"r²SCAN+rVV10": -64.1, "r²SCAN": -65.8, "PBEsol": -66.3, "LDA": -70.0, "HSE06": -79.9, "methods_agree_on_the_sign": "yes"}, "the wurtzite phase's gap, in eV": {"r²SCAN+rVV10": -0.02, "r²SCAN": -0.03, "PBEsol": -0.04, "LDA": -0.03, "HSE06": -0.05, "methods_agree_on_the_sign": "too close to tell"}, "the wurtzite phase's last filled and first empty levels, in eV": {"HSE06": [-0.03, -0.07]}}, "phases": {"wurtzite": {"search": "PET-MAD relaxed 17 starts, of which 17 kept this phase, and r²SCAN+rVV10 refined 1.", "r²SCAN+rVV10": {"a_A": 3.438, "c_A": 5.049, "c_over_a": 1.469, "mean_u": 0.4093, "least_and_most_buckling_of_a_column_A": [0.14, 0.56], "volume_per_cation_site_A3": 25.84, "by_element": {"Zn": {"coordination": 4.0, "bond_A": 1.99, "bader_charge_e": 1.27}, "Ca": {"coordination": 4.3, "bond_A": 2.245, "bader_charge_e": 1.54}, "O": {"coordination": 3.7, "bond_A": 2.026, "bader_charge_e": -1.34}}, "mean_stress_in_the_plane_GPa": 2.8}, "r²SCAN": {"a_A": 3.446, "c_A": 5.08}, "PBEsol": {"a_A": 3.432, "c_A": 5.085}, "LDA": {"a_A": 3.39, "c_A": 5.008}, "gap_eV": {"r²SCAN+rVV10": 1.86, "r²SCAN": 1.89, "PBEsol": 1.39, "LDA": 1.49, "HSE06": 3.1}}, "layered hexagonal (held flat)": {"r²SCAN+rVV10": {"a_A": 3.438, "c_A": 4.711, "c_over_a": 1.37, "mean_u": 0.5, "least_and_most_buckling_of_a_column_A": [0.0, 0.0], "volume_per_cation_site_A3": 24.11, "by_element": {"Zn": {"coordination": 3.6, "bond_A": 1.962, "bader_charge_e": 1.28}, "Ca": {"coordination": 4.7, "bond_A": 2.214, "bader_charge_e": 1.51}, "O": {"coordination": 3.6, "bond_A": 2.008, "bader_charge_e": -1.34}}, "mean_stress_in_the_plane_GPa": -7.2}, "r²SCAN": {"a_A": 3.446, "c_A": 4.752}, "PBEsol": {"a_A": 3.432, "c_A": 4.755}, "LDA": {"a_A": 3.39, "c_A": 4.671}, "gap_eV": {"r²SCAN+rVV10": 2.11, "r²SCAN": 2.16, "PBEsol": 1.65, "LDA": 1.76, "HSE06": 3.36}, "last_filled_and_first_empty_levels'_shifts_from_the_wurtzite_phase_eV": {"HSE06": [0.02, 0.28]}}}, "r²SCAN+rVV10_structure_of_the_wurtzite_phase": {"cell_A": [[10.314, 0.0, 0.0], [0.0, 11.909, 0.0], [0.0, 0.0, 10.098]], "fractional_positions": {"Zn": "0.9992 0.0077 0.0011; 0.1631 0.2509 0.0021; 0.9993 0.1636 0.2526; 0.1612 0.4107 0.2416; 0.9894 0.0031 0.5019; 0.1458 0.2545 0.5025; 0.9911 0.1700 0.7539; 0.1589 0.4167 0.7569; 0.0026 0.4980 0.9975; 0.0031 0.6734 0.2575; 0.1503 0.9199 0.2596; 0.9914 0.4968 0.5054; 0.1508 0.7525 0.5129; 0.9835 0.6602 0.7415; 0.1568 0.9236 0.7464; 0.3271 0.1762 0.2721; 0.5089 0.4064 0.2695; 0.5132 0.2443 0.5004; 0.3350 0.4959 0.0108; 0.4971 0.7483 0.9971; 0.5124 0.9235 0.2611; 0.5134 0.7487 0.5065; 0.5041 0.9113 0.7454; 0.8374 0.2457 0.0010; 0.6731 0.1570 0.2630; 0.6775 0.9961 0.5133; 0.8338 0.2511 0.5063; 0.6781 0.1641 0.7482; 0.8415 0.4160 0.7614; 0.6652 0.5018 0.9969; 0.8380 0.7484 0.0019; 0.8387 0.9207 0.2552; 0.6851 0.5050 0.5083; 0.8315 0.7503 0.4993; 0.6812 0.6725 0.7615; 0.8469 0.9132 0.7465", "Ca": "0.1415 0.7532 0.9783; 0.3312 0.0021 0.0147; 0.5054 0.2609 0.0092; 0.3323 0.9905 0.4803; 0.3228 0.1658 0.7300; 0.5114 0.4199 0.7260; 0.3254 0.6743 0.2385; 0.3215 0.4922 0.4755; 0.3324 0.6690 0.7384; 0.6795 0.9910 0.9829; 0.8422 0.4117 0.2351; 0.6686 0.6713 0.2324", "O": "0.9976 0.0046 0.1996; 0.1633 0.2457 0.2033; 0.9920 0.1640 0.4499; 0.1344 0.4072 0.4359; 0.9967 0.0095 0.6979; 0.1384 0.2606 0.6976; 0.0004 0.1702 0.9519; 0.1679 0.4171 0.9588; 0.0211 0.5162 0.1927; 0.1482 0.7667 0.1992; 0.9954 0.6620 0.4560; 0.1387 0.9090 0.4546; 0.9987 0.4985 0.7023; 0.1408 0.7569 0.7148; 0.9706 0.6483 0.9360; 0.1532 0.9336 0.9403; 0.3305 0.0054 0.2432; 0.5025 0.2410 0.2338; 0.3266 0.1860 0.4728; 0.5232 0.4126 0.4708; 0.3330 0.9781 0.7025; 0.5180 0.2365 0.6981; 0.3234 0.1791 0.9518; 0.4991 0.4374 0.9460; 0.3381 0.4803 0.2219; 0.4965 0.7736 0.1929; 0.3297 0.6860 0.4747; 0.5263 0.9085 0.4560; 0.3141 0.4889 0.6937; 0.5242 0.7497 0.7024; 0.3348 0.6597 0.9749; 0.4969 0.9027 0.9396; 0.6726 0.9988 0.2068; 0.8327 0.2291 0.1981; 0.6755 0.1590 0.4604; 0.8332 0.4125 0.4565; 0.6763 0.9959 0.7145; 0.8336 0.2557 0.7034; 0.6813 0.1725 0.9434; 0.8343 0.4134 0.9659; 0.6516 0.4880 0.1934; 0.8522 0.7622 0.1981; 0.6715 0.6637 0.4538; 0.8339 0.9137 0.4527; 0.6976 0.5146 0.7068; 0.8341 0.7547 0.6950; 0.6688 0.6694 0.9662; 0.8624 0.9028 0.9418"}}, "run_times": ["one phase's search with PET-MAD, and its r²SCAN+rVV10 relaxations in our DFT code, 2 runs (96 atoms): 131 to 190 s each on 8 vCPUs (AMD EPYC, Intel Xeon).", "one phase's r²SCAN+rVV10 relaxations in our DFT code as a clamped film, with starts and steps from PET-MAD (96 atoms): 198 s on 8 vCPUs (Intel Xeon).", "one route's r²SCAN+rVV10 relaxations and elastic bands in our DFT code, with starts and steps from PET-MAD (96 atoms): 586 s on 8 vCPUs (AMD EPYC 9755).", "r²SCAN+rVV10 single points in our DFT code, with a search for lower electronic states and Bader charges (96 atoms): 555 s on 8 vCPUs (AMD EPYC 9755).", "the phases, bands and saddle relaxed again in r²SCAN, in our DFT code, with steps from PET-MAD (96 atoms): 629 s on 8 vCPUs (AMD EPYC 9755).", "r²SCAN single points in our DFT code, with a search for lower electronic states (96 atoms): 109 s on 8 vCPUs (AMD EPYC 9755).", "the phases, bands and saddle relaxed again in PBEsol, in our DFT code, with steps from PET-MAD (96 atoms): 580 s on 8 vCPUs (AMD EPYC 9755).", "PBEsol single points in our DFT code, with a search for lower electronic states (96 atoms): 80 s on 8 vCPUs (AMD EPYC 9755).", "the phases, bands and saddle relaxed again in LDA, in our DFT code, with steps from PET-MAD (96 atoms): 552 s on 8 vCPUs (AMD EPYC 9755).", "LDA single points in our DFT code, with a search for lower electronic states (96 atoms): 87 s on 8 vCPUs (AMD EPYC 9755).", "HSE06 single points in our DFT code, with a search for lower electronic states (96 atoms): 30 s on one H100."]}